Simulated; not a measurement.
{"formula": "Na2Ga2Te3Se", "space_group": "C2", "property": "Bader charges", "method": {"name": "r²SCAN+rVV10, with Bader's analysis of the density", "program": "our DFT code", "known_error": "In our tests on over 100 crystals, our DFT code's and VASP's mean charges of an element differed by 0.01 e in the median, and by about 0.3 e at most, in perchlorates, where our DFT code's match a calculation with all the electrons."}, "notes": ["A Bader charge is not an oxidation state: in a salt it's usually smaller, and in an alloy it also counts how the atoms share the space.", "Our own script averages the atoms' charges, and gives any maximum of the density on a bond between two like atoms of a non-metal or metalloid to those atoms.", "The values leave out spin–orbit coupling.", "The remaining notes are on the crystal's structure and ground state.", "The gap in r²SCAN+rVV10 is typically 20 to 30% too narrow, by our tests.", "With spin–orbit coupling a gap in r²SCAN+rVV10 is usually too narrow, so it needn't be nearer the real one than the gap without."], "structure": {"cell": {"a": 11.927, "b": 7.109, "c": 6.978, "beta": 123.35}, "sites": [["Na", "4c", 0.1032, 0, 0.8426], ["Ga", "4c", 0.1216, 0.4724, 0.3802], ["Te", "2a", 0, 0.6686, 0], ["Te", "4c", 0.2488, 0.7243, 0.7019], ["Se", "2b", 0, 0.2904, 0.5]], "relaxed_in": "r²SCAN+rVV10", "starting_structure": "a calculated one from the Open Quantum Materials Database"}, "values": {"mean_charges_e": {"Na": 0.85, "Ga": 0.83, "Te": -0.79, "Se": -0.98}, "mean_basin_volumes_Å3": {"Na": 11.1, "Ga": 16.8, "Te": 50.2, "Se": 40.7}}, "ground_state": {"method": "r²SCAN+rVV10", "program": "our DFT code", "energy_above_hull_meV_per_atom": 20, "magnetic_order": "none"}, "run_times": {"this_property": ["Our DFT code, r²SCAN+rVV10 single point with Bader charges (8 atoms, 180 k-points): 72 s on 4 vCPUs (Intel Xeon)."]}}